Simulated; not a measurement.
{"formula": "Rb3AuBr6", "space_group": "Immm", "property": "orbital make-up of the electronic states", "method": {"name": "r²SCAN+rVV10, with Löwdin's projections of the states", "program": "our DFT code", "known_error": "In our tests on 61 crystals, our DFT code and VASP agreed within 0.05 eV on a centre and 1 point on a share nine times in ten, but another choice of orbitals often changes a share by 10 to 60% of itself, and typically moves a centre by 0.1 eV, or by 0.3 for an early metal's d and 0.7 for a metal's p."}, "notes": ["Our DFT code projects the states on free atoms' orbitals, made orthogonal by Löwdin's method, and our own script averages over energy, so counts and shares are approximate.", "A shell's centre is the mean energy of the middle 80% of its filled states, over all its element's atoms, and its marks are the means around their 10% and 90% points. Its count includes its share of the bonds, so a formally empty shell has one too.", "Energies are from the valence-band top, and states are counted down to −12 eV, or −17 for Rb 4p and Br 4p. A shell may have gaps between its marks, so its centre is a mean and needn't be a level. Weight in a distant band can pull a mark far out, and the centre too.", "The shares of the highest filled and the lowest empty state are means over any states that are degenerate with them. Those within 0.3 eV can differ, since a flatter band nearby can outweigh that state.", "The rest of the states lies in shells that aren't named, such as most elements' outer s, or in no orbital, as between the atoms. Most metals' empty p shells aren't projected on, so their neighbours' counts and shares take in part of that weight.", "These states are calculated without spin–orbit coupling, which would split Au 5d, Br 4p and Rb 4p."], "caution": "The crystal's structure or ground state is in some doubt; see the notes after the results.", "structure": {"cell": {"a": 4.85, "b": 7.315, "c": 19.576}, "sites": [["Rb", "2a", 0, 0, 0], ["Rb", "4j", 0.5, 0, 0.3071], ["Au", "2c", 0.5, 0.5, 0], ["Br", "4i", 0, 0, 0.1908], ["Br", "8l", 0, 0.2365, 0.411]], "relaxed_in": "r²SCAN+rVV10", "starting_structure": "a calculated one from the Alexandria database"}, "values": {"filled_shells": {"Rb 4p": {"electrons_per_atom": 6.0, "centre_eV": -9.34, "lower_mark_eV": -9.7, "upper_mark_eV": -9.2}, "Au 5d": {"electrons_per_atom": 9.2, "centre_eV": -4.36, "lower_mark_eV": -5.8, "upper_mark_eV": -2.0}, "Br 4p": {"electrons_per_atom": 5.5, "centre_eV": -1.49, "lower_mark_eV": -4.1, "upper_mark_eV": -0.2}}, "shares_within_0.3_eV_of_the_valence_band_top_percent": {"Br 4p": 97, "Au 5d": 1, "the rest": 2}, "shares_within_0.3_eV_of_the_conduction_band_bottom_percent": {"Br 4p": 73, "Au 5d": 24, "the rest": 3}, "shares_of_the_highest_filled_state_percent": {"Br 4p": 98, "Au 5d": 1, "the rest": 1}, "shares_of_the_lowest_empty_state_percent": {"Br 4p": 69, "Au 5d": 25, "the rest": 5}}, "ground_state": {"method": "r²SCAN+rVV10", "program": "our DFT code", "energy_above_hull_meV_per_atom": 23, "magnetic_order": "none"}, "notes_on_the_results": {"notes": ["The highest energy at which Rb 4p holds most of the states is −9.13 eV, and the next band begins 3.20 eV above that.", "The remaining notes are on the crystal's structure and ground state.", "The crystal's relaxation began in space group P2_1/c with 20 atoms in the primitive cell, and ended within 0.03 Å of the higher symmetry of space group Immm.", "Learned potentials relaxed some other structures of this formula and put them higher, and DFT didn't calculate them, so one may still be lower.", "In our tests on compounds of Rh, Ir, Pd, Pt or Au with oxygen or a halogen, so narrow a gap in r²SCAN+rVV10 was typically 45 to 65% narrower than HSE06's, which may itself be too wide."]}, "run_times": {"this_property": ["Our DFT code, r²SCAN+rVV10 single point with density of states (10 atoms, 6×6×6 k-mesh, 12×12×12 k-mesh for the density of states): 36 s on 16 vCPUs (Intel Xeon)."]}}